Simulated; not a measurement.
{"formula": "Ti3VIn2N2", "space_group": "P3m1", "property": "altermagnetism and spin splitting", "method": {"name": "r²SCAN", "program": "dft", "known_error": "Its classing of a given order agreed with a second analysis for all 137 antiferromagnets in our tests, so it is as sure as the calculated order and structure."}, "notes": ["The remaining notes are on the crystal's structure and ground state.", "r²SCAN can give a metal moments that are too large, or that the real one lacks, and can choose the wrong order."], "caution": "The crystal's structure or ground state is in some doubt; see the notes after the results.", "values": {"is_altermagnet": false, "largest_spin_moment_within_a_sphere_μB": 1.01}, "structure": {"cell": {"a": 3.052, "c": 13.914}, "sites": [["Ti", "1a", 0, 0, 0], ["Ti", "1a", 0, 0, 0.3444], ["Ti", "1b", "1/3", "2/3", 0.5071], ["V", "1b", "1/3", "2/3", 0.8455], ["In", "1a", 0, 0, 0.6792], ["In", "1b", "1/3", "2/3", 0.1725], ["N", "1c", "2/3", "1/3", 0.4255], ["N", "1c", "2/3", "1/3", 0.922]], "relaxed_in": "r²SCAN", "starting_structure": "a calculated one from the Open Quantum Materials Database"}, "ground_state": {"method": "r²SCAN", "program": "dft", "energy_above_hull_meV_per_atom": 38, "magnetic_order": "antiferromagnetic"}, "notes_on_the_results": {"notes": ["In the calculated order, spins are opposed in 2/3 of the V–V pairs at 3.05 Å. The real crystal's pattern can be another.", "It isn't an altermagnet, since a translation takes one spin's atoms to the other's, which makes the two spins' bands the same at every k-point. None of the orders that were searched is one.", "The remaining notes are on the crystal's structure and ground state.", "A non-collinear magnetic order, of which none was calculated, is likely to be lower.", "Against the structure on which the magnetic orders were first compared, the lowest one's relaxation strains the crystal by up to 1.1%."]}}